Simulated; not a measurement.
{"formula": "FeBPO4(OH)2", "space_group": "P3_221", "property": "refractive index and optical absorption", "method": {"name": "r²SCAN+U by independent particles, moved to HSE06's gap, without excitons, local fields, phonons or spin–orbit coupling", "program": "dft", "known_error": "We have no test on magnets, and in our tests on 54 other crystals with direct gaps over 1.2 eV, it missed the refractive index measured below the gap by 3% on average."}, "notes": ["In a magnet one shift for all transitions is crude, and those within an ion's own shell, which colour many such crystals, are missing.", "The onsets share the error of HSE06's gap. In our tests on 44 magnetic insulators of 3d metals, HSE06 missed the measured gap, mostly an edge of absorption, by 0.7 eV on average, and was usually too wide.", "The remaining notes are on the crystal's structure and ground state.", "In our tests on oxides, the gap in r²SCAN with a U missed measured ones by 0.5 eV on average, and was about as often too wide as too narrow.", "r²SCAN+U can choose the wrong magnetic order, or give one to a crystal that really has none."], "caution": "The crystal's structure or ground state is in some doubt; see the notes after the results.", "structure": {"cell": {"a": 7.498, "c": 12.875}, "sites": [["Fe", "3a", 0.1383, 0, "2/3"], ["Fe", "3b", 0.2373, 0, "1/6"], ["H", "6c", 0.1153, 0.6414, 0.6664], ["H", "6c", 0.2678, 0.5683, 0.9225], ["B", "6c", 0.2597, 0.5712, 0.4577], ["P", "6c", 0.0656, 0.3199, 0.0965], ["O", "6c", 0.0313, 0.2221, 0.6667], ["O", "6c", 0.077, 0.475, 0.5261], ["O", "6c", 0.0923, 0.8844, 0.5129], ["O", "6c", 0.1709, 0.7512, 0.7171], ["O", "6c", 0.2158, 0.5522, 0.852], ["O", "6c", 0.2504, 0.7342, 0.394]], "relaxed_in": "r²SCAN+U (U = 2.5 eV on Fe)", "starting_structure": "a calculated one from the Materials Project"}, "values": {"refractive_index_at_long_wavelengths": 1.64, "electronic_permittivity": 2.69, "refractive_index_at_589_nm": 1.65, "refractive_index_at_589_nm_by_polarisation": {"across c": 1.64, "along c": 1.68}, "birefringence_at_long_wavelengths": 0.036, "birefringence_at_589_nm": 0.037, "abbe_number": 68, "onset_of_direct_absorption_at_1_per_μm_eV": 4.27, "onset_above_band_gap_eV": 0.25, "onset_of_direct_absorption_at_10_per_μm_eV": 7.6, "direct_absorption_at_589_nm_per_μm": 0, "efficiency_of_an_ideal_solar_cell_0.5_μm_thick_by_direct_absorption_percent": 0.0}, "ground_state": {"method": "r²SCAN+U", "program": "dft", "energy_above_hull_meV_per_atom": 0, "magnetic_order": "ferromagnetic", "kind_of_order_is_decided_in_this_method": false}, "notes_on_the_results": {"notes": ["Every transition is moved up by 0.71 eV, which makes the least direct gap 4.05 eV, as in HSE06. The band gap in HSE06 is 4.01 eV, and without phonons nothing is absorbed between the two.", "The transition across r²SCAN+U's least direct gap, at A, is forbidden or nearly so: its Kane energy 2|p|²/m is under 0.01 eV. No transition at that point up to 3.0 eV higher has a mean Kane energy of 1 eV.", "Some polarisation reaches 1 per μm at 4.24 eV, and at 4.37 eV all of them do, a spread of 0.13 eV. By axis, it is first reached at 4.37 eV across c and 4.24 eV along c. In between, the strongest absorption falls back to 0.83 per μm, at 4.36 eV.", "The remaining notes are on the crystal's structure and ground state.", "The magnetic order is undecided, since the lowest states are too close to rank with confidence."]}, "run_times": {"this_property": ["HSE06 single point with band energies (66 atoms, 9 k-points, bands at 4 k-points, spin-polarised): 2.6 min on 32 vCPUs (Intel Xeon).", "r²SCAN+U single point with independent-particle optics (66 atoms, 72 k-points, 383 bands, k·p interpolation between the k-points, spin-polarised): 4.5 min on 16 vCPUs (Intel Xeon).", "r²SCAN+U single point with independent-particle optics (66 atoms, 72 k-points, 1 k-point for the optics, 121 empty bands, spin-polarised): 7.6 min on 16 vCPUs (Intel Xeon).", "Together these used 4.6 vCPU-hours."]}}